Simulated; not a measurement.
{"formula": "CaLa6Sc", "space_group": "P4/mmm", "property": "plasma frequency and Fermi velocity", "method": {"name": "r²SCAN", "program": "The DFT code and BoltzTraP2 26.3.1", "known_error": "In our tests on 28 metals, its plasma frequencies missed the measured ones by 13% in the median and were mostly too high, most of all in the magnets Fe and FeSn, at 1.7 and 2.6 times the measured."}, "notes": ["BoltzTraP2 interpolated the bands from 244 irreducible k-points. The sums over the Fermi surface are at 300 K, without spin–orbit coupling. The plasma frequency is Drude's, unscreened. All electrons are taken to have one mean free path λ, which isn't calculated. Correlations that make electrons heavier are left out.", "These are the figures of the magnetic order that is given, and can change much with that order.", "The remaining notes are on the crystal's structure and ground state.", "r²SCAN can give a metal moments that are too large, or that the real one lacks, and can choose the wrong order."], "values": {"plasma_frequency_eV": 1.85, "rms_fermi_velocity_1e5_m_per_s": 2.41, "resistivity_times_mean_free_path_1e-16_ohm_m2": 39.3, "lowest_plasma_frequency_eV": 1.57, "highest_plasma_frequency_eV": 1.97, "resistivity_times_mean_free_path_along_best_axis_1e-16_ohm_m2": 34.9, "resistivity_times_mean_free_path_along_worst_axis_1e-16_ohm_m2": 52.4}, "structure": {"cell": {"a": 5.273, "c": 10.773}, "sites": [["Ca", "1a", 0, 0, 0], ["La", "1c", 0.5, 0.5, 0], ["La", "1d", 0.5, 0.5, 0.5], ["La", "4i", 0, 0.5, 0.2641], ["Sc", "1b", 0, 0, 0.5]], "relaxed_in": "r²SCAN", "starting_structure": "a calculated one from the Alexandria database"}, "ground_state": {"method": "r²SCAN", "program": "dft", "energy_above_hull_meV_per_atom": 35, "magnetic_order": "antiferromagnetic"}, "notes_on_the_results": {"notes": ["The plasma frequency is 1.97 eV in the ab plane and 1.57 along c, with a root mean square of 1.85. On their own k-mesh, these sums have 0.84 states per eV and atom at the Fermi level.", "The resistivity times λ is 34.9 × 10⁻¹⁶ Ω m² in the ab plane and 52.4 along c, with a harmonic mean of 39.3."]}, "run_times": {"this_property": ["r²SCAN single point with band energies, 7 runs (16 atoms, 147 k-points, spin-polarised): from 41 s (bands at 46 k-points) to 4.0 min (bands at 320 k-points) on 16 vCPUs, summing to 12 min.", "BoltzTraP2, band interpolation and Boltzmann transport, 4 runs (16 atoms): from 3 s (28 bands, 20 irreducible k-points) to 6 s (34 bands, 100 irreducible k-points) on 4 vCPUs (AMD EPYC), summing to 18 s.", "Together these used 3.3 vCPU-hours."]}}